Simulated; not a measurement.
{"material": "amorphous Ge₂₄S₅₀Te₂₆", "nominal_atomic_percent": {"Ge": 24.0, "S": 50.0, "Te": 26.0}, "how_its_cells_were_made": "A learned potential (a NEP) cooled 6 melts of about 100 atoms (starting temperature 1200 K) at 0.7 K/ps, under 0.3 GPa, and another, PET-MAD, annealed them. VASP, in r²SCAN+rVV10 without spin, then relaxed each glass's atoms and volume at 0 K. The melts were cooled under a load, which was chosen to bring six trial glasses near their measured densities. So fast a quench leaves more disorder than a real glass has, and the composition may really crystallise or unmix.", "cell": "Number 3 of 6. One cell's values scatter about the glass's.", "atoms_in_the_cell": {"Ge": 24, "S": 50, "Te": 26}, "structure": {"method": "A learned potential's quench, last relaxed in r²SCAN+rVV10 by our DFT code.", "cubic_cell_side_angstrom": 14.506, "positions_angstrom": {"Ge": [[11.4, 9.31, 4.89], [5.42, 4.58, 9.67], [11.47, 5.44, 12.19], [5.51, 4.57, 13.05], [8.46, 10.79, 4.4], [5.82, 13.07, 13.75], [8.13, 13.57, 6.71], [13.21, 6.96, 7.08], [10.87, 10.51, 12.84], [6.13, 11.83, 1.91], [5.29, 7.27, 7.45], [7.01, 2.04, 8.02], [8.88, 12.42, 12.11], [10.22, 1.87, 6.74], [2.67, 11.26, 9.47], [8.61, 4.6, 11.85], [14.3, 6.49, 12.51], [1.9, 8.53, 7.41], [2.82, 13.8, 11.79], [2.72, 5.9, 14.28], [13.52, 10.36, 7.34], [9.48, 0.24, 9.66], [5.36, 5.34, 4.33], [13.45, 9.65, 13.93]], "S": [[11.44, 8.6, 13.82], [9.53, 11.79, 14.14], [7.45, 5.48, 10.11], [0.83, 9.98, 6.12], [10.22, 14.17, 11.66], [9.73, 0.03, 5.5], [0.9, 6.53, 7.4], [7.07, 11.93, 5.68], [3.43, 0.41, 9.92], [0.77, 14.3, 12.43], [10.54, 3.52, 11.5], [3.84, 8.54, 6.3], [5.14, 3.19, 7.97], [5.37, 11.0, 14.47], [6.56, 5.99, 6.17], [9.54, 6.52, 12.54], [1.2, 12.69, 8.51], [10.09, 11.98, 3.45], [9.26, 9.02, 5.54], [4.63, 11.66, 8.48], [0.6, 8.49, 12.97], [7.27, 10.06, 2.66], [7.02, 13.72, 1.02], [6.89, 8.69, 8.1], [8.95, 12.83, 8.64], [9.57, 10.56, 11.04], [12.9, 11.34, 12.54], [6.77, 13.0, 11.73], [12.56, 8.64, 8.39], [2.93, 11.57, 11.69], [8.51, 3.25, 6.95], [5.66, 7.08, 2.93], [1.73, 5.39, 12.27], [12.89, 5.49, 13.94], [4.14, 4.22, 0.24], [12.66, 7.47, 4.93], [6.29, 0.26, 6.92], [12.13, 11.21, 5.84], [7.71, 1.55, 10.08], [4.15, 0.01, 13.49], [3.97, 7.75, 14.19], [13.89, 11.88, 8.97], [7.47, 3.52, 13.39], [3.18, 5.12, 4.86], [4.55, 3.48, 11.35], [1.97, 9.14, 9.55], [11.2, 1.24, 8.64], [4.48, 12.38, 3.3], [12.95, 6.29, 10.74], [4.13, 6.31, 9.1]], "Te": [[11.75, 3.39, 5.32], [10.9, 4.28, 1.59], [6.32, 3.07, 3.61], [9.85, 2.13, 3.02], [0.84, 13.0, 4.06], [0.49, 2.11, 1.59], [1.56, 14.11, 1.54], [5.61, 7.11, 12.51], [12.72, 1.66, 14.5], [1.13, 2.21, 12.33], [11.07, 0.14, 1.46], [9.64, 6.22, 3.07], [14.04, 10.59, 1.77], [2.12, 6.99, 3.79], [1.54, 1.92, 9.6], [3.15, 1.08, 5.53], [2.16, 10.72, 0.79], [13.54, 0.26, 4.87], [3.46, 10.19, 3.14], [0.8, 2.35, 5.77], [0.91, 5.9, 1.63], [4.0, 1.68, 2.96], [7.4, 6.46, 1.43], [6.01, 10.15, 9.77], [12.39, 4.65, 7.87], [10.92, 9.95, 2.4]]}}, "density": {"method": "The volume that VASP's r²SCAN+rVV10 gave after the learned potential's quench.", "known_error": "It was about 4% under the measured density in 32 chalcogenide glasses and films.", "g_per_cm3": 3.62}, "thermal_conductivity": {"method": "Calculated by the harmonic theory of Allen and Feldman, in r²SCAN+rVV10 without spin, by our plane-wave PAW DFT code. That relaxed the cell's atoms again at its volume, to 0.003 eV/Å, and found its force constants by perturbation theory, at 300 eV and Γ. They were interpolated to 4×4×4 wavevectors, with the long-ranged forces of the Born charges. A mode's diffusivity sums its couplings to the others by the heat flux, and we gave that sum's delta function a Gaussian's standard deviation of 0.5 meV, which is four spacings of the lower half of the modes. The modes have Bose–Einstein statistics, and the structure is frozen at every temperature. Anharmonicity, the long free paths of sound waves, any electrons' heat and a film's interfaces are left out.", "known_error": "It usually reads low, and it failed its check on changes. For about 35 chalcogenide glasses and films at room temperature, it gave a median of about 0.75 of the measured value, and 0.6 to 1.15 for eight in ten. Most bulk selenides read about 0.7, as did Ge₂Sb₂Te₅, the best-measured film, while one laboratory's films and two Te-rich glasses mostly read high. It followed the changes among bulk Ge–Ga–Se glasses, but among like tellurides it did worse than assuming none. Other temperatures are unchecked, and many such glasses soften or crystallise below 600 K.", "at_300_k_w_per_m_k": 0.148, "along_x_y_and_z_at_300_k_w_per_m_k": [0.179, 0.129, 0.134], "by_temperature_w_per_m_k": {"100 K": 0.125, "150 K": 0.136, "200 K": 0.142, "250 K": 0.145, "300 K": 0.148, "400 K": 0.15, "500 K": 0.151, "600 K": 0.152}}, "dielectric_response": {"method": "Perturbation theory in r²SCAN+rVV10 by our DFT code, on one shifted k-point, with the ions' part from the harmonic modes at Γ. One soft mode can dominate that part in a cell.", "known_error": "These weren't checked against measurements, and defect levels in a quenched cell's gap can inflate them. In 99 chalcogenide cells the electronic constant was a median 6% above that of a method in VASP, and the static one 9%. In this cell, the program warned that the k-points may be too few for this response.", "electronic_dielectric_constant": 6.33, "static_dielectric_constant": 8.62, "mean_born_charges_e": {"Ge": 2.63, "S": -1.34, "Te": 0.16}}, "run_times": ["r²SCAN+rVV10 relaxation, perturbation theory with a field and Allen–Feldman sums in our DFT code (100 atoms): 799 s on 16 vCPUs (AMD EPYC)."]}